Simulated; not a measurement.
{"formula": "CeB6", "space_group": "Pm-3m", "property": "relaxed structure and ground state", "method": {"name": "revPBE", "program": "dft", "in_general": "The crystal is relaxed with density functional theory in a plane-wave PAW code, using revPBE, a GGA functional, with spin. DFT starts from a learned potential's guess (PET-MAD or PET-OMat) where that lies near the starting structure, and from the starting structure too where the guess goes far. A few collinear magnetic orders are tried wherever a moment survives, and the relaxation keeps the starting symmetry unless such an order lowers it. All this is at 0 K, for perfectly ordered crystals, without zero-point energy, spin–orbit coupling, a Hubbard U or long-range dispersion forces."}, "notes": ["Ce's 4f electrons are in the valence. Functionals often place such levels poorly, and we haven't tested revPBE on them."], "values": {"volume_Å3_per_atom": 10.14, "density_g_per_cm3": 4.8, "formation_energy_eV_per_atom": -0.518, "band_gap_eV": 0.0, "magnetic_order": "antiferromagnetic", "net_spin_moment_μB_per_formula_unit": 0.0, "largest_atomic_spin_moment_μB": 0.77}, "structure": {"cell": {"a": 4.14}, "sites": [["Ce", "1a", 0, 0, 0], ["B", "6f", 0.1987, 0.5, 0.5]], "relaxed_in": "revPBE", "starting_structure": "a measured one from the Crystallography Open Database", "before_relaxation": {"space_group": "Pm-3m", "cell": {"a": 4.141}, "sites": [["Ce", "1a", 0, 0, 0], ["B", "6f", 0.2011, 0.5, 0.5]]}}, "measured": ["Measured at 298 K: a = 4.141 Å (Tanaka and Ōnuki, Acta Crystallographica B, 2002; COD 2103136). The relaxed volume is 0.1% smaller. In the measured cell, the relaxed fractional coordinates put every atom within 0.01 Å of its measured place."], "notes_on_the_results": {"notes": ["Relaxed CeB₆: space group Pm-3m, 7 atoms in the primitive cell, 10.14 Å³ per atom, 4.80 g/cm³", "Neighbours: Ce has 24 B at 3.04 Å. B has 5 B (1 at 1.65 and 4 at 1.76 Å) and 4 Ce at 3.04 Å.", "Formation energy: −0.518 eV per atom, from fcc Ce (space group Fm-3m) and α-rhombohedral B (space group R-3m).", "Magnetism: antiferromagnetic, with no net moment. Spins are opposed in 1/3 of the Ce–Ce pairs at 4.14 Å and in 2/3 at 5.85 Å. The spins form alternating (100) layers, 4.1 Å apart. The moments within atomic spheres, whose radii are about 0.4 of each atom's shortest bond and so grow with it, are Ce ±0.77 μB.", "This is the lowest state found from five collinear starts. On the structure relaxed from parallel spins, rougher runs with fewer k-points give the states these energies in meV per Ce, by the share of Ce–Ce pairs that are opposed: this order (1/3 at 4.14 Å), −5.4; parallel, 0; 2/3 at 4.14 Å, +2.3; all at 4.14 Å, +9.7. With the full k-points, and relaxed only where that promised a gain, this state lies 9.9 meV per Ce below parallel spins. This order promised next to none, so its structure is the one to which the parallel start relaxed. The list leaves out the state without moments, which lies at +21.", "Band gap (revPBE): none, so it is a metal. The density of states at the Fermi level, averaged over about 0.1 eV, is 0.79 per eV per atom."]}, "run_times": {"this_calculation": ["revPBE single point, 9 runs: from 2 s (7 atoms, 500 k-points, light settings) to 23 s (7 atoms, 12×12×12 k-mesh, spin-polarised) on 4 vCPUs (Intel Xeon), summing to 1.7 min.", "revPBE single point (14 atoms, 864 k-points, spin-polarised): 11 s on 16 vCPUs (AMD EPYC).", "revPBE relaxation (7 atoms, 9×9×9 k-mesh, spin-polarised, 5 steps): 31 s on 4 vCPUs (Intel Xeon).", "revPBE single point with band energies (14 atoms, 864 k-points, bands at 160 k-points, spin-polarised): 9 s on 16 vCPUs (AMD EPYC).", "Together these used 14 vCPU-minutes."]}}